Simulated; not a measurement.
{"formula": "Au2ZnAl2", "space_group": "Pmmn", "property": "relaxed structure and formation energy", "method": {"name": "r²SCAN", "program": "our DFT code", "known_error": "On alloys and other crystals with few anions or none in our tests, it missed measured formation enthalpies by 0.05 eV per atom and volumes by 1.5% on average. Its competing phases and elements may have used any of our builds. Put on one zero, their energies agreed within 0.13 meV per atom in nine of ten, but about one magnetic run in fifty ended in another state."}, "notes": ["A learned potential took the relaxation's first steps, and DFT finished it. No distortion of lower symmetry was looked for, except any that an order of spins or orbitals brings, so the crystal may be unstable against one.", "The values with spin–orbit coupling rest on a further run, with no atom moved. All the others leave it out. In our tests on six compounds, our DFT code and VASP differed by 0.01 eV per atom on average in the coupling's effect on the formation energy.", "The hull is built from a list of measured and predicted phases of these elements, in the same method. Most of those were relaxed by a learned potential and then loosely by DFT, which in a few left the potential's cell as it was.", "In our tests the cohesive energies of 22 transition metals missed by 0.4 eV per atom on average, and a compound carries its elements' errors in proportion.", "The states at the Fermi level are averaged over about 0.1 eV.", "A label such as Au1 counts that element's sites, in the structure's order.", "The formation energy is relative to fcc Au, hcp Zn and fcc Al.", "Our list of phases has no other structure of this formula, so none was compared."], "structure": {"origin_choice": 2, "cell": {"a": 4.316, "b": 4.324, "c": 9.22}, "sites": [["Au", "2a", 0.25, 0.25, 0.0146], ["Au", "2a", 0.25, 0.25, 0.6545], ["Zn", "2b", 0.25, 0.75, 0.8132], ["Al", "2b", 0.25, 0.75, 0.1821], ["Al", "2b", 0.25, 0.75, 0.5014]], "relaxed_in": "r²SCAN", "before_relaxation": {"source": "a calculated one from the Alexandria database", "space_group": "Pmmn", "origin_choice": 2, "cell": {"a": 4.338, "b": 4.391, "c": 9.314}, "sites": [["Au", "2a", 0.25, 0.25, 0.0146], ["Au", "2a", 0.25, 0.25, 0.6536], ["Zn", "2b", 0.25, 0.75, 0.8116], ["Al", "2b", 0.25, 0.75, 0.1809], ["Al", "2b", 0.25, 0.75, 0.503]]}}, "values": {"formation_energy_eV_per_atom": -0.364, "energy_above_hull_meV_per_atom": 20, "cohesive_energy_eV_per_atom": 3.46, "band_gap_eV": 0.0, "states_at_fermi_level_per_eV_per_atom": 0.25, "unenhanced_sommerfeld_coefficient_mJ_per_K2_per_mol_of_atoms": 0.58, "density_g_per_cm3": 9.91, "volume_Å3_per_atom": 17.21, "magnetic_order": "none", "formation_energy_with_spin_orbit_eV_per_atom": -0.39, "band_gap_with_spin_orbit_eV": 0.0, "states_at_fermi_level_with_spin_orbit_per_eV_per_atom": 0.25, "dimensions_of_bonding": 3, "is_polar": false, "nearest_neighbours_Å": {"Au–Al": 2.58, "Au–Zn": 2.61}, "neighbours": {"Au1": "4 Al (2 at 2.66 and 2 at 2.82 Å), 4 Zn (2 at 2.68 and 2 at 2.85 Å) and 4 Au at 3.07 Å", "Au2": "6 Al (2 at 2.58, 2 at 2.59 and 2 at 2.63 Å) and 2 Zn at 2.61 Å", "Zn": "6 Au (2 at 2.61, 2 at 2.68 and 2 at 2.85 Å) and 5 Al (1 at 2.87 and 4 at 3.06 Å)", "Al1": "6 Au (2 at 2.63, 2 at 2.66 and 2 at 2.82 Å), 1 Al at 2.94 Å and 4 Zn at 3.06 Å", "Al2": "4 Au (2 at 2.58 and 2 at 2.59 Å), 1 Zn at 2.87 Å and 5 Al (1 at 2.94 and 4 at 3.05 Å)"}, "lowest_mixture_of_other_formulas": [{"formula": "Au2Zn2Al", "space_group": "P2_1/m", "share_of_atoms": 0.5, "formation_energy_eV_per_atom": -0.313, "structure_is_from": "our own calculations"}, {"formula": "AuAl2", "space_group": "Fm-3m", "share_of_atoms": 0.39, "formation_energy_eV_per_atom": -0.483, "structure_is_from": "the Materials Project"}, {"formula": "Au7Al4", "space_group": "P2_1/m", "share_of_atoms": 0.11, "formation_energy_eV_per_atom": -0.349, "structure_is_from": "our own calculations"}], "energy_above_that_mixture_meV_per_atom": 20}, "notes_on_the_results": {"notes": ["The relaxed crystal is itself among the listed phases, one from Alexandria.", "No lower state came from starting with parallel spins."]}, "run_times": {"relaxation_and_ground_state": ["The learned potential PET-MAD, first guess at the structure, which DFT may not use (10 atoms): 14 s on 4 vCPUs (AMD EPYC).", "Our DFT code, r²SCAN single point, 5 runs (10 atoms): from 10 s (60 k-points, spin-polarised) to 22 s (512 k-points) on 4 vCPUs (AMD EPYC), summing to 77 s.", "Our DFT code, r²SCAN relaxation, 2 runs (10 atoms): 9 s (216 k-points, 5 steps) and 17 s (512 k-points, 6 steps) on 16 vCPUs (AMD EPYC).", "Our DFT code, r²SCAN single point with band energies (10 atoms, 294 k-points, bands at 246 k-points): 8 s on 16 vCPUs (AMD EPYC).", "Our DFT code, r²SCAN single point with density of states (10 atoms, 120 k-points, 960-point k-mesh for the density of states): 10 s on 16 vCPUs (AMD EPYC).", "Our DFT code, r²SCAN+SOC single point with density of states (10 atoms, 120 k-points, 960-point k-mesh for the density of states): 30 s on 16 vCPUs (AMD EPYC).", "Together these used 26 vCPU-minutes."]}}